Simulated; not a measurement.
{"formula": "Ba2SiO2S2", "space_group": "P2_1/m", "property": "band gap under pressure", "method": {"name": "r²SCAN, from cells of slightly less and more volume with the shape and atoms relaxed, at 0 K", "program": "dft", "known_error": "In our tests of r²SCAN on nine mostly stiff crystals without moments, the gap's dE/d ln V was on average 1.0 eV from the measured one and its dE/dP 7 meV per GPa, though a soft crystal's error per GPa can be many times that."}, "notes": ["The remaining notes are on the crystal's structure and ground state.", "The gap in r²SCAN is typically 20 to 30% too narrow, by our tests."], "caution": "Some of these results are doubtful; see the notes after them.", "structure": {"cell": {"a": 6.563, "b": 6.146, "c": 8.085, "beta": 108.3}, "sites": [["Ba", "2e", 0.1901, 0.25, 0.0265], ["Ba", "2e", 0.2257, 0.25, 0.5549], ["Si", "2e", 0.7896, 0.25, 0.2068], ["O", "4f", 0.0596, 0.5337, 0.7473], ["S", "2e", 0.5921, 0.25, 0.3718], ["S", "2e", 0.6354, 0.25, 0.9317]], "relaxed_in": "r²SCAN", "starting_structure": "a calculated one from the Open Quantum Materials Database"}, "values": {"gap_slope_with_pressure_meV_per_GPa": null, "gap_slope_with_log_volume_eV": null, "least_direct_gap_slope_with_log_volume_eV": null, "hydrostatic_bulk_modulus_GPa": 43.5}, "ground_state": {"method": "r²SCAN", "program": "dft", "energy_above_hull_meV_per_atom": 110, "band_gap_eV": 3.65, "magnetic_order": "none"}, "notes_on_the_results": {"notes": ["With 2% less and more volume (steps of 0.02 in ln V), and the shape and atoms relaxed, the pressure changes by +0.94 and −0.80 GPa, which is a bulk modulus of 43.5 GPa. Each 1% of volume changes a by 0.33%, b by 0.21% and c by 0.47%, and the angles too.", "The r²SCAN gap changes by −71 meV when squeezed and by +82 meV when stretched. Those make no single slope. The squeezed side alone gives a dE/d ln V of 3.57 eV and the stretched side 4.08, and neither counts as a result.", "The least direct gap changes by −71 meV when squeezed and by +82 meV when stretched. Those make no single slope. The squeezed side alone gives a dE/d ln V of 3.57 eV and the stretched side 4.08, and neither counts as a result."]}, "run_times": {"this_property": ["r²SCAN relaxation in a fixed cell, 9 runs (14 atoms, 120 k-points): from 10 s (1 step) to 41 s (6 steps) on 16 vCPUs (Intel Xeon), summing to 3.2 min.", "r²SCAN single point with band energies, 3 runs (14 atoms): from 7 s (36 k-points, bands at 60 k-points) to 11 s (30 k-points, bands at 50 k-points) on 16 vCPUs (Intel Xeon), summing to 26 s.", "Together these used 58 vCPU-minutes."]}}